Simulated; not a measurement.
{"title": "The residual resistivity of Mo (bcc) with Al on sites of Mo, 6.0 for each 100 of all its sites", "composition, at.%": {"Mo": 94.0, "Al": 6.0}, "the perfect crystal": "Mo (bcc), Im-3m (229)", "series": ["The residual resistivity of Mo (bcc) with Al on sites of Mo", "The residual resistivity of Mo (bcc) with defects, about 6 for each 100 of all the crystal's sites", "The residual resistivity of metals with Al on sites of the host, about 6 for each 100 of all the crystal's sites"], "method": "The Kubo–Greenwood formula, summed by our own script on the levels and velocities of plane-wave PAW DFT in VASP 6.6.1, in r²SCAN, PBEsol and LDA, all on structures that PBEsol relaxed at 400 eV on 2×2×2 k-points. Each method has one self-consistent run on each cell, on 8 other inequivalent k-points, at 400 eV, with a Gaussian smearing of 0.1 eV and the PBE PAW datasets Al and Mo. The runs have no spin, and no moments were tried. A periodic cell conducts perfectly by itself, so each one's conductivity, as a mean over directions, was summed with an added scattering rate η of 0.1 to 0.5 eV (a Lorentzian's half width), and fitted to 1/(ρ + aη) + cη. The result is the cells' mean ρ, and the extrapolation is our own. The atoms are at rest, so it leaves out phonons, as well as grain boundaries, surfaces, spin–orbit coupling and localisation beyond the cell.", "structures found by": "Three supercells of different shapes each had 200 Mo sites. In each, 12 random Mo atoms were replaced by Al. Each cell was shaken and relaxed on the learned potential PET-MAD, and PBEsol then relaxed its atoms and its cell. The disorder is frozen in, and wasn't annealed. We didn't calculate whether the crystal would hold so much, or would hold it in this form, so a real film may instead have other defects, clusters or a second phase.", "our tests": "We compared about 680 of our results with about 3 defects for each 100 sites, in PBEsol, with the dilute limit by another method and program, which they needn't match exactly. In hosts with ample carriers, about 530 defects with no spin gave a median of 0.99 times that limit, with four fifths between 0.78 and 1.22 times, and all between 0.3 and 2.5. Another 70 weak scatterers, whose limit is under 5 µΩ·cm, gave 0.8 to 2.3 times, and 34 that were run with spin 0.2 to 1.9. In semimetals and other hosts with few carriers, 46 gave 0.1 to 3.3 times. That leaves out the cases that we call unresolved and ten whose guests lay in another place, and no larger amount was compared. The functionals share these errors, so their spread is no bound on them.", "lab check": "This method narrowly passed its lab check on crystals. r²SCAN (or PBEsol, for three with moments) was off by a factor of 1.32 on average, where our limit for passing is 1.35, against the measured residual resistivities of 21 crystals with 2 to 26% of vacancies or solutes. It gave 0.6 to 1.3 times the measured value, but 3.5 times for one nitride whose perfect crystal is unstable. It put in the right order all ten pairs that differ only in amount, and whose measured values differ by over 20%. None had interstitials or exchanged atoms, and none was of NiAl, TiN, Ru, Mo, Rh or Ir.", "results": {"r²SCAN": {"the residual resistivity, in µΩ·cm": 40.1, "the same from each cell alone, µΩ·cm": [38.4, 41.5, 40.2], "the same from η of 0.2 to 0.6 eV, µΩ·cm": 42.1, "the same for the perfect crystal, which should give zero, µΩ·cm": 0.1, "states at the Fermi level, per eV and atom": 0.51, "the perfect crystal's states there": 0.52}, "PBEsol": {"the residual resistivity, in µΩ·cm": 37.5, "the same from each cell alone, µΩ·cm": [34.5, 40.5, 37.5], "the same from η of 0.2 to 0.6 eV, µΩ·cm": 39.6, "the same for the perfect crystal, which should give zero, µΩ·cm": 0.1, "states at the Fermi level, per eV and atom": 0.55, "the perfect crystal's states there": 0.57}, "LDA": {"the residual resistivity, in µΩ·cm": 36.8, "the same from each cell alone, µΩ·cm": [34.0, 39.3, 37.1], "the same from η of 0.2 to 0.6 eV, µΩ·cm": 38.9, "the same for the perfect crystal, which should give zero, µΩ·cm": 0.1, "states at the Fermi level, per eV and atom": 0.55, "the perfect crystal's states there": 0.57}}, "the methods' range, as % of their mean": 9, "the resistivity over the number of defects for each 100 of all the sites, µΩ·cm": {"r²SCAN": 6.7, "PBEsol": 6.2, "LDA": 6.1}, "each element's rough share of the states at the Fermi level within the atoms' spheres, in r²SCAN, %": {"Mo": 100, "Al": 0}, "the relaxed cells, in PBEsol": {"density, g/cm³": 10.1, "the perfect crystal's density, g/cm³": 10.5, "swelling over the perfect crystal with as many sites, % by volume (unsure by 0.5 points or more)": -0.4, "the largest principal strain of any cell against the perfect crystal, at equal volumes, % (unsure by up to 2 points)": 0.1, "rms move of the atoms from their sites, Å": 0.03, "shortest and typical distance from an atom of the first element to the nearest of the second, Å": {"Al–Al": [2.72, 3.21], "Al–Mo": [2.67, 2.71], "Mo–Mo": [2.62, 2.67]}}, "the first cell": {"vectors, Å": [[-3.118, -6.239, -12.474], [3.122, -12.47, 6.232], [-14.034, -1.554, 4.676]], "atoms, Å": [["Al", -4.67, -17.16, -4.69], ["Al", -7.79, -17.15, 1.57], ["Al", -1.56, -14.03, -1.57], ["Al", 0.02, -12.45, 0.02], ["Al", -9.35, -9.35, -0.01], ["Al", -9.36, -6.23, 0.0], ["Al", -9.37, -12.46, 6.23], ["Al", -1.55, -4.67, -1.56], ["Al", -0.01, -9.34, 3.12], ["Al", -4.68, -7.79, 4.67], ["Al", -1.55, -4.68, 1.55], ["Al", -10.93, -4.69, 4.67], ["Mo", -9.36, -18.7, -3.13], ["Mo", -7.75, -17.16, -4.66], ["Mo", -6.24, -15.59, -6.24], ["Mo", -6.26, -18.73, -3.1], ["Mo", -3.1, -15.58, -6.3], ["Mo", -1.55, -14.02, -7.76], ["Mo", -1.6, -17.17, -4.68], ["Mo", -14.02, -14.03, -4.69], ["Mo", -12.48, -12.51, -6.24], ["Mo", -14.03, -17.15, -1.56], ["Mo", -12.47, -15.58, -3.12], ["Mo", -10.92, -14.02, -4.68], ["Mo", -9.38, -12.45, -6.23], ["Mo", -7.81, -10.95, -7.79], ["Mo", -6.25, -9.34, -9.35], ["Mo", -4.68, -7.85, -10.91], ["Mo", -12.5, -18.7, -0.02], ["Mo", -10.92, -17.17, -1.57], ["Mo", -9.36, -15.6, -3.12], ["Mo", -7.8, -14.03, -4.73], ["Mo", -6.22, -12.45, -6.22], ["Mo", -4.67, -10.9, -7.84], ["Mo", -3.1, -9.35, -9.33], ["Mo", -7.8, -17.15, -1.52], ["Mo", -6.26, -15.58, -3.11], ["Mo", -4.68, -14.09, -4.68], ["Mo", -3.11, -12.47, -6.24], ["Mo", -1.55, -10.92, -7.79], ["Mo", -4.68, -17.16, -1.62], ["Mo", -3.12, -15.59, -3.13], ["Mo", -1.55, -14.04, -4.63], ["Mo", 0.03, -15.61, -3.14], ["Mo", -15.6, -9.33, -6.22], ["Mo", -14.03, -7.84, -7.8], ["Mo", -14.02, -10.91, -4.73], ["Mo", -12.46, -9.35, -6.22], ["Mo", -10.91, -7.8, -7.81], ["Mo", -14.03, -14.03, -1.56], ["Mo", -12.47, -12.47, -3.12], ["Mo", -10.9, -10.9, -4.68], ["Mo", -9.35, -9.35, -6.23], ["Mo", -7.79, -7.82, -7.79], ["Mo", -6.22, -6.26, -9.34], ["Mo", -12.47, -15.59, -0.01], ["Mo", -10.91, -14.04, -1.57], ["Mo", -9.35, -12.49, -3.12], ["Mo", -7.79, -10.9, -4.67], ["Mo", -6.24, -9.35, -6.24], ["Mo", -4.68, -7.77, -7.79], ["Mo", -3.12, -6.24, -9.37], ["Mo", -10.87, -17.14, 1.56], ["Mo", -9.37, -15.56, -0.02], ["Mo", -7.77, -14.03, -1.58], ["Mo", -6.24, -12.47, -3.12], ["Mo", -4.67, -10.93, -4.69], ["Mo", -3.12, -9.36, -6.22], ["Mo", -1.56, -7.8, -7.8], ["Mo", -6.22, -15.57, -0.02], ["Mo", -4.63, -14.03, -1.56], ["Mo", -3.13, -12.45, -3.14], ["Mo", -1.56, -10.92, -4.69], ["Mo", -3.12, -15.61, 0.02], ["Mo", 0.03, -12.45, -3.11], ["Mo", 0.03, -15.57, 0.01], ["Mo", -14.04, -7.79, -4.67], ["Mo", -12.5, -6.25, -6.25], ["Mo", -14.04, -10.91, -1.58], ["Mo", -12.48, -9.34, -3.11], ["Mo", -10.91, -7.76, -4.69], ["Mo", -9.33, -6.25, -6.23], ["Mo", -12.48, -12.47, 0.0], ["Mo", -10.92, -10.94, -1.58], ["Mo", -9.36, -9.36, -3.08], ["Mo", -7.79, -7.79, -4.69], ["Mo", -6.23, -6.24, -6.23], ["Mo", -4.67, -4.63, -7.79], ["Mo", -12.49, -15.6, 3.09], ["Mo", -10.91, -14.03, 1.55], ["Mo", -9.36, -12.43, 0.01], ["Mo", -7.77, -10.93, -1.57], ["Mo", -6.23, -9.35, -3.13], ["Mo", -4.68, -7.8, -4.68], ["Mo", -3.11, -6.23, -6.25], ["Mo", -9.38, -15.58, 3.13], ["Mo", -7.79, -14.07, 1.55], ["Mo", -6.23, -12.48, 0.0], ["Mo", -4.67, -10.91, -1.56], ["Mo", -3.11, -9.34, -3.11], ["Mo", -1.55, -7.8, -4.69], ["Mo", -6.21, -15.56, 3.12], ["Mo", -4.68, -14.02, 1.56], ["Mo", -3.11, -12.44, 0.01], ["Mo", -1.57, -10.9, -1.58], ["Mo", -14.03, -10.89, 1.57], ["Mo", -1.57, -14.04, 1.54], ["Mo", 1.58, -14.04, 1.58], ["Mo", -15.59, -6.24, -3.11], ["Mo", -14.04, -7.78, -1.56], ["Mo", -12.5, -6.25, -3.1], ["Mo", -12.43, -9.35, 0.01], ["Mo", -10.95, -7.79, -1.59], ["Mo", -9.35, -6.24, -3.05], ["Mo", -7.83, -4.67, -4.7], ["Mo", -12.45, -12.44, 3.1], ["Mo", -10.92, -10.93, 1.56], ["Mo", -7.75, -7.79, -1.59], ["Mo", -6.24, -6.23, -3.12], ["Mo", -4.69, -4.68, -4.68], ["Mo", -10.96, -14.04, 4.66], ["Mo", -9.35, -12.47, 3.16], ["Mo", -7.78, -10.95, 1.57], ["Mo", -6.27, -9.36, 0.0], ["Mo", -4.66, -7.79, -1.54], ["Mo", -3.14, -6.24, -3.14], ["Mo", -1.54, -4.68, -4.64], ["Mo", -9.36, -15.54, 6.23], ["Mo", -7.78, -14.03, 4.66], ["Mo", -6.23, -12.47, 3.11], ["Mo", -4.67, -10.91, 1.55], ["Mo", -3.13, -9.35, 0.0], ["Mo", -1.55, -7.76, -1.56], ["Mo", -4.66, -14.01, 4.68], ["Mo", -3.13, -12.47, 3.12], ["Mo", -1.58, -10.9, 1.56], ["Mo", 0.0, -9.4, 0.04], ["Mo", -1.56, -14.03, 4.66], ["Mo", 0.0, -12.42, 3.07], ["Mo", -12.4, -12.45, 6.24], ["Mo", -14.03, -4.67, -1.56], ["Mo", -14.03, -7.8, 1.53], ["Mo", -12.43, -6.21, 0.0], ["Mo", -10.93, -4.66, -1.6], ["Mo", -12.47, -9.34, 3.12], ["Mo", -10.94, -7.8, 1.59], ["Mo", -7.76, -4.65, -1.57], ["Mo", -6.23, -3.11, -3.11], ["Mo", -10.92, -10.87, 4.65], ["Mo", -9.37, -9.35, 3.07], ["Mo", -7.76, -7.8, 1.59], ["Mo", -6.28, -6.23, -0.01], ["Mo", -4.63, -4.67, -1.57], ["Mo", -3.13, -3.08, -3.13], ["Mo", -10.92, -14.05, 7.81], ["Mo", -7.78, -10.89, 4.66], ["Mo", -6.25, -9.37, 3.1], ["Mo", -4.66, -7.79, 1.59], ["Mo", -3.17, -6.27, -0.01], ["Mo", -7.78, -14.03, 7.8], ["Mo", -6.28, -12.49, 6.22], ["Mo", -4.68, -10.87, 4.67], ["Mo", -3.07, -9.36, 3.1], ["Mo", -1.56, -7.73, 1.55], ["Mo", 0.04, -6.29, -0.01], ["Mo", -3.14, -12.49, 6.22], ["Mo", -1.56, -10.93, 4.74], ["Mo", 0.03, -12.49, 6.21], ["Mo", 1.57, -10.95, 4.7], ["Mo", -14.02, -4.66, 1.52], ["Mo", -12.53, -6.25, 3.1], ["Mo", -10.92, -4.66, 1.6], ["Mo", -9.36, -3.16, 0.0], ["Mo", -12.46, -9.32, 6.21], ["Mo", -10.89, -7.75, 4.68], ["Mo", -9.36, -6.23, 3.05], ["Mo", -7.76, -4.66, 1.57], ["Mo", -6.24, -3.11, 0.0], ["Mo", -10.96, -10.9, 7.81], ["Mo", -9.36, -9.4, 6.21], ["Mo", -7.75, -7.79, 4.69], ["Mo", -6.26, -6.22, 3.1], ["Mo", -4.63, -4.66, 1.56], ["Mo", -3.15, -3.09, 0.0], ["Mo", -1.56, -1.6, -1.56], ["Mo", -9.36, -12.47, 9.32], ["Mo", -7.78, -10.88, 7.81], ["Mo", -6.26, -9.36, 6.24], ["Mo", -3.12, -6.23, 3.12], ["Mo", 0.07, -3.09, -0.01], ["Mo", -1.63, -7.78, 4.69], ["Mo", 0.02, -6.29, 3.13], ["Mo", -12.5, -3.1, 3.1], ["Mo", -12.53, -6.24, 6.25], ["Mo", -9.34, -3.09, 3.11], ["Mo", -7.8, -1.57, 1.55], ["Mo", -7.84, -4.67, 4.68], ["Mo", -6.24, -3.12, 3.12], ["Mo", -4.69, -1.52, 1.56], ["Mo", 0.0, -18.69, -6.23]]}, "run_times": ["relaxations with the learned potential PET-MAD, and not DFT, 4 runs (200 atoms): 37 to 41 s each on 4 vCPUs (AMD EPYC).", "PBEsol relaxation, in VASP, 8 runs (200 atoms): 357 to 1,989 s each on 32 vCPUs (AMD EPYC, Intel Xeon).", "r²SCAN single point with optical matrix elements, in VASP, 6 runs (200 atoms): 1,983 to 4,229 s each on 32 vCPUs (AMD EPYC).", "PBEsol single point with optical matrix elements, in VASP, 6 runs (200 atoms): 1,168 to 2,616 s each on 32 vCPUs (AMD EPYC).", "LDA single point with optical matrix elements, in VASP, 6 runs (200 atoms): 1,130 to 2,623 s each on 32 vCPUs (AMD EPYC, Intel Xeon)."]}